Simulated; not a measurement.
{"formula": "YUSe4", "space_group": "C2/m", "property": "refractive index and optical absorption", "method": {"name": "r²SCAN+rVV10 by independent particles, moved to HSE06's gap, without excitons, local fields, phonons or spin–orbit coupling", "program": "dft", "known_error": "We have no test on magnets, and in our tests on 54 other crystals with direct gaps over 1.2 eV, it missed the refractive index measured below the gap by 3% on average."}, "notes": ["Spin–orbit coupling, which is left out, splits a partly filled f shell, and may change the gap and this spectrum markedly.", "The onsets share the error of HSE06's gap. We have no test on such magnets, and in our tests on four magnetic dioxides of actinides HSE06 missed the measured gap by 0.3 eV on average.", "The remaining notes are on the crystal's structure and ground state.", "A partly filled 5f shell has several states in r²SCAN, and a calculation can end in one that is up to 0.1 eV per atom above the lowest, with another gap and another ranking of the magnetic orders.", "The ground state's moments on uranium are the spins alone, without the orbital moments that spin–orbit coupling brings. The real moments on uranium, and their order, may be quite different, or they may vanish.", "r²SCAN puts the filled 5f levels of uranium too high and the empty ones too low, so the real gap may be much wider than r²SCAN's.", "r²SCAN+rVV10 can choose the wrong magnetic order, or give one to a crystal that really has none."], "caution": "Some of these results are doubtful; see the notes after them.", "values": {"refractive_index_at_long_wavelengths": 2.7, "electronic_permittivity": 7.31, "refractive_index_at_589_nm": 3.35, "refractive_index_at_589_nm_by_polarisation": {"at 5° from a": 2.94, "along b": 3.42, "nearly perpendicular to the ab plane": 3.66}, "birefringence_at_long_wavelengths": 0.351, "birefringence_at_589_nm": 0.714, "abbe_number": null, "onset_of_direct_absorption_at_1_per_μm_eV": 1.88, "onset_above_band_gap_eV": 0.16, "onset_of_direct_absorption_at_10_per_μm_eV": 2.3, "direct_absorption_at_589_nm_per_μm": 3.4, "efficiency_of_an_ideal_solar_cell_0.5_μm_thick_by_direct_absorption_percent": 22.8}, "structure": {"cell": {"a": 12.502, "b": 4.151, "c": 7.048, "beta": 101.18}, "sites": [["Y", "2a", 0, 0, 0], ["U", "2d", 0, 0.5, 0.5], ["Se", "4i", 0.1227, 0, 0.388], ["Se", "4i", 0.3772, 0, 0.1369]], "relaxed_in": "r²SCAN+rVV10", "starting_structure": "a calculated one from the Alexandria database"}, "ground_state": {"method": "r²SCAN+rVV10", "program": "dft", "energy_above_hull_meV_per_atom": 61, "magnetic_order": "antiferromagnetic"}, "notes_on_the_results": {"notes": ["Every transition is moved up by 0.68 eV, which makes the least direct gap 1.77 eV, as in HSE06. The band gap in HSE06 is 1.72 eV, and without phonons nothing is absorbed between the two.", "The transition across r²SCAN+rVV10's least direct gap is forbidden or nearly so: its Kane energy 2|p|²/m is under 0.01 eV. The first transition at that point whose mean Kane energy is 1 eV or more lies 2.31 eV higher.", "Some polarisation reaches 1 per μm at 1.86 eV, and at 2.13 eV all of them do, a spread of 0.27 eV. The first polarisation lies perpendicular to the bc plane and the last at 3° from b, 88° apart.", "Up to 9 eV, the mean ε₂, smoothed by 0.1 eV, has peaks of 7.5 at 4.2 eV, 7.9 at 4.8 eV, 6.6 at 6.7 eV and 6.5 at 7.7 eV.", "Light of 589 nm lies above the direct gap, so the index there is the real part of a complex one, which we haven't tested and which can change fast with the wavelength. The mean index rises by 0.1619 from 656 to 486 nm, for an Abbe number of 14.6, which doesn't count, since the crystal absorbs at or near those wavelengths.", "Sunlight (AM1.5G) offers 21.9 mA/cm² above the band gap of 1.72 eV, of which a film 500 nm thick on a mirror, with no reflection at its front, absorbs 17.5 by direct transitions. With only the radiative loss of a perfect absorber with that gap, a film's efficiency would be 22.8%.", "In a magnet one shift for all transitions is crude, and those within an ion's own shell, which colour many such crystals, are missing. Local fields would lower the index and the absorption most for light polarised perpendicular to its layers. In our tests on four layered semiconductors, that index less the one within the layers was 0.2 to 0.6 too high, so a large birefringence may be half the real one, and a small one many times too small or of the wrong sign. With uranium, spin–orbit coupling could lower the edge by anything from almost nothing to about 1.2 eV, and no value from this spectrum is corrected for that. If p, d or f levels of uranium form a band edge, spin–orbit coupling mixes them, which can brighten a weak or forbidden transition, though not one that parity forbids, and can shrink the spread between polarisations. r²SCAN+rVV10 misplaces the f levels of uranium, so the transitions from or to them are unreliable."]}, "run_times": {"this_property": ["HSE06 single point with band energies, 2 runs (12 atoms, 24 k-points, bands at 6 k-points, spin-polarised): 12 to 19 min each on 16 vCPUs (Intel Xeon).", "PBEsol+U single point, 2 runs (12 atoms, 12 k-points, spin-polarised): 15 to 20 s each on 4 vCPUs (AMD EPYC).", "PBEsol+U search for the lowest filling of the orbitals (12 atoms, 12 k-points, spin-polarised, light settings): 24 s on 4 vCPUs (AMD EPYC).", "r²SCAN+rVV10 single point with independent-particle optics, 2 runs (12 atoms, 144 k-points, spin-polarised): 55 s (1 k-point for the optics, 54 empty bands) and 22 min (98 empty bands, k·p interpolation between the k-points) on 16 vCPUs (AMD EPYC).", "Together these used 15 vCPU-hours."]}}